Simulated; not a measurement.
{"formula": "Ba2AsSe4", "space_group": "P2_1/m", "property": "Bader charges", "method": {"name": "r²SCAN+rVV10, with Bader's analysis of the density", "program": "our DFT code", "known_error": "In our tests on over 100 crystals, our DFT code's and VASP's mean charges of an element differed by 0.01 e in the median, and by about 0.3 e at most, in perchlorates, where our DFT code's match a calculation with all the electrons."}, "notes": ["Sites are numbered by element in the order of the structure's list, and are given only where an element's atoms differ by 0.05 e or more.", "A Bader charge is not an oxidation state: in a salt it's usually smaller, and in an alloy it also counts how the atoms share the space.", "Our own script averages the atoms' charges, and gives any maximum of the density on a bond between two like atoms of a non-metal or metalloid to those atoms.", "Electrons between the atoms, as in an electride, count as an atom's unless the density has a maximum there."], "structure": {"cell": {"a": 6.728, "b": 6.994, "c": 9.625, "beta": 111.34}, "sites": [["Ba", "2e", 0.2251, 0.25, 0.0545], ["Ba", "2e", 0.2656, 0.25, 0.5687], ["As", "2e", 0.775, 0.25, 0.2001], ["Se", "2e", 0.6321, 0.25, 0.4067], ["Se", "2e", 0.6384, 0.25, 0.9138], ["Se", "4f", 0.0133, 0.5105, 0.2614]], "relaxed_in": "r²SCAN+rVV10", "starting_structure": "a calculated one from the Alexandria database"}, "values": {"mean_charges_e": {"Ba": 1.47, "As": 0.49, "Se": -0.86}, "charges_of_unlike_sites_e": {"Se1": -0.91, "Se2": -0.96, "Se3": -0.78}, "mean_basin_volumes_Å3": {"Ba": 27.4, "As": 18.9, "Se": 34.3}}, "ground_state": {"method": "r²SCAN+rVV10", "program": "our DFT code", "energy_above_hull_meV_per_atom": 71, "magnetic_order": "none"}, "run_times": {"this_property": ["Our DFT code, r²SCAN+rVV10 single point with Bader charges (14 atoms, 216 k-points): 47 s on 16 vCPUs (Intel Xeon)."]}}